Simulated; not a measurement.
{"material": "ZrO2 with Si on 3.12% of the cation sites and Ce on 3.12% of the cation sites, stress-free", "series": ["Fluorite oxides with 1 Si on cation sites and 1 Ce on cation sites, in a cell of 32 formula units, stress-free: the host changes", "ZrO2 with 1 Si on cation sites and 1 X on cation sites, in a cell of 32 formula units, stress-free: the element X changes", "ZrO2 with n Si on cation sites and n Ce on cation sites, in a cell of 32 formula units, stress-free: the number n changes"], "method": "Plane-wave PAW DFT in our DFT code, with static nuclei, in a neutral periodic cell of 32 formula units, Zr30SiCeO64. Structures were searched with the learned potential PET-MAD, which also proposed the steps, and relaxed on r²SCAN+rVV10's forces at the k-point (¼, ¼, ¼). Values in r²SCAN, PBEsol and LDA are each relaxed again in that functional, on its own lattice, and HSE06's are single points on the r²SCAN+rVV10 structures. Energies, gaps and charges are taken on four k-points that include Γ, after a search for lower electronic states, which also tries spin in the main method, and in the others if the gap is narrow. A gap is between the last filled and the first empty level there, a defect's included. The smooth cutoff is centred at 570 eV, or 510 eV in HSE06. The cell's edges are free and its angles held. The polar phase's long axis is a, its polar and spacer layers alternate along b, and its polar axis is c. Space groups are those of the pure oxides. The starting state was tested for a plateau by relaxing its atoms further, towards 0.001 eV/Å, and then its cell if they moved, and any fall of over 0.5 meV per formula unit was kept. The reversed states and any minimum on a route weren't tested so. The cations are in one fixed quasi-random arrangement. Coordinations are Hoppe's effective ones, with their weighted bond lengths. The dopants' and vacancies' sites aren't searched again in the reversed state, so it can differ in energy. Uniform reversal is a climbing elastic band on which the rows of anions along c are held in step, as is the ions' net shift along a and b. The atoms are otherwise free. A barrier is its top over the starting state. That top wasn't tested for a second unstable direction, so a lower way may lie beside it. The polarisation is half the charge that a reversal moves along c, by Berry phases. Those phases, and the images' and the reversed state's energies, are at (¼, ¼, ¼). The steepest slope is the field along c at which the band's own path would run downhill throughout. Nothing is relaxed in a field, so it only estimates the intrinsic coercive field. Real films switch by nuclei and moving walls, at lower fields. The free path holds no atoms, and its barrier depends on the cell's size. It was searched with PET-MAD, on which its way between the saddles rests. The other methods have only the saddle that is highest in the main one.", "known_errors": ["The checks against measurements give mean differences, for r²SCAN+rVV10 unless another method is named. Our marks were set beforehand. A value's is in brackets, and changes between compositions or stresses have to be within 50% of their size, with 80% going the right way.", "The polarisation by the tetragonal route, against spontaneous ones inferred from Y-doped HfO2 films: 12% off on 3 values (mark 20%). This met our marks.", "That polarisation, against √3 times the remanent one of (111) HfO2 films with Ce, Y or Zr: 2.1 times as large on 5 values (mark 20%); the changes are 46% off; 2 of 2 go the right way. This missed our marks. A remanent value counts only the part of a film that is polar and switches.", "The steepest slope of a uniform reversal's energy against its polarisation, on the route where it's least, against the coercive fields along c of (111) HfO2 films with Ce, Y or Zr: 7.7 times as large on 5 values (mark 50%). This missed our marks. Films switch by nuclei and moving walls.", "Barriers have no measured values. Other dopants weren't checked, nor the effects of vacancies or strain.", "VASP's r²SCAN+rVV10 differs by 4% on 22 barriers (of 74 meV per formula unit on average).", "In undoped crystals, on 24 barriers (of 106 meV per formula unit on average), the differences from the RPA are 5% for r²SCAN+rVV10, 7% for r²SCAN, 5% for PBEsol, 9% for LDA and 12% for HSE06.", "The free path is searched twice, the second time harder, and the lower sound one is kept. ", "Our DFT code warns that the Berry phases' mesh is coarse, but 2×2×4 k-points changed 15 polarisations by 0.3% at most.", "Another quasi-random arrangement of the dopants changed 48 uniform barriers by 11% on average, and 37 meV per formula unit at most."], "doubts": ["Some of these results are doubtful; see the notes after them."], "starting_state": {"r²SCAN+rVV10": {"a_b_c_A": [5.288, 5.058, 5.085], "volume_per_cation_site_A3": 34.0, "by_element": {"Si": {"coordination": 5.4, "bond_A": 1.825, "bader_charge_e": 3.28}, "Zr": {"coordination": 6.6, "bond_A": 2.14, "bader_charge_e": 2.69}, "Ce": {"coordination": 6.7, "bond_A": 2.259, "bader_charge_e": 2.41}, "O": {"coordination": 3.2, "bond_A": 2.123, "bader_charge_e": -1.35}}, "mean_anion_shifts_from_fluorite_A": {"tetragonal_along_a": 0.372, "polar_along_c": 0.254, "antipolar_along_c": 0.267}}, "gap_eV": {"r²SCAN+rVV10": 2.32, "HSE06": 3.96}}, "uniform_reversal": {"by the tetragonal structure": {"motion": "The threefold oxygens go back through their fluorite sites, and the same layers end polar.", "barrier_meV_per_formula_unit": {"r²SCAN+rVV10": 8.2, "r²SCAN": 4.3, "PBEsol": 12.0, "HSE06": 4.7}, "HSE06_along_the_band": {"about": "The r²SCAN+rVV10 top is image 2, where the start is 0. HSE06 was run on each inner image whose r²SCAN+rVV10 energy over the start is positive and exceeds 80% of HSE06's at that top, and its highest counts as its top. Its own path wasn't relaxed.", "energy_by_image_meV_per_formula_unit": {"2": 4.7, "3": 3.6}}, "polarisation_uC_per_cm2": {"r²SCAN+rVV10": 40.9, "r²SCAN": 39.0, "PBEsol": 43.0}, "steepest_slope_as_a_field_there_and_back_MV_per_cm": {"r²SCAN+rVV10": [5.4, 8.9], "r²SCAN": [4.1, 7.2], "PBEsol": [6.1, 8.4]}, "reversed_state's_energy_meV_per_formula_unit": {"r²SCAN+rVV10": -10.8, "r²SCAN": -12.8, "PBEsol": -5.0}, "r²SCAN+rVV10": {"tetragonal_minimum": "yes", "note": "A structure on the way lies below both polar states, so they're only metastable against it.", "anions'_mean_travel_against_the_cations_A": 0.442, "effective_charge_of_an_anion_over_that_travel_e": -1.96, "images": {"charge_switched_uC_per_cm2": [0.0, 5.8, 12.3, 19.6, 27.4, 36.2, 46.9, 54.7, 61.3, 67.1, 73.5, 77.2, 81.8], "energy_meV_per_formula_unit": [0.0, 3.5, 8.2, 5.3, -4.0, -20.2, -29.7, -25.9, -18.5, -12.9, -10.4, -10.4, -10.8], "largest_force_left_eV_per_A": 0.03}}, "top": {"r²SCAN+rVV10": {"a_b_c_A": [5.289, 5.082, 5.093], "volume_per_cation_site_A3": 34.22, "by_element": {"Si": {"coordination": 4.0, "bond_A": 1.71, "bader_charge_e": 3.28}, "Zr": {"coordination": 6.4, "bond_A": 2.134, "bader_charge_e": 2.69}, "Ce": {"coordination": 6.8, "bond_A": 2.263, "bader_charge_e": 2.41}, "O": {"coordination": 3.1, "bond_A": 2.109, "bader_charge_e": -1.35}}, "mean_anion_shifts_from_fluorite_A": {"tetragonal_along_a": 0.356, "polar_along_c": 0.185, "antipolar_along_c": 0.175}}, "gap_eV": {"r²SCAN+rVV10": 2.44, "HSE06": 4.05}}}, "with the layers changing roles": {"motion": "The spacer layers turn polar as the polar ones turn into spacers. Halfway is the Pbcn structure, or the tetragonal one where the antipolar shift vanishes.", "barrier_meV_per_formula_unit": {"r²SCAN+rVV10": 16.4, "r²SCAN": 10.3, "PBEsol": 20.6, "LDA": 17.8, "HSE06": 14.3}, "polarisation_uC_per_cm2": {"r²SCAN+rVV10": 46.2, "r²SCAN": 43.6, "PBEsol": 47.4, "LDA": 49.8}, "steepest_slope_as_a_field_there_and_back_MV_per_cm": {"r²SCAN+rVV10": [6.8, 6.6], "r²SCAN": [5.3, 5.2], "PBEsol": [7.4, 6.1], "LDA": [7.4, 8.1]}, "reversed_state's_energy_meV_per_formula_unit": {"r²SCAN+rVV10": 0.5, "r²SCAN": -0.1, "PBEsol": 1.4, "LDA": 2.3}, "antipolar_shift_near_halfway_A": {"r²SCAN+rVV10": 0.01, "r²SCAN": 0.0, "PBEsol": 0.01, "LDA": 0.01}, "r²SCAN+rVV10": {"note": "A structure on the way lies below both polar states, so they're only metastable against it.", "anions'_mean_travel_against_the_cations_A": 0.502, "effective_charge_of_an_anion_over_that_travel_e": -1.95, "images": {"charge_switched_uC_per_cm2": [0.0, 4.6, 9.3, 13.7, 17.8, 26.2, 34.5, 44.0, 57.4, 64.3, 71.6, 77.4, 82.4, 87.6, 92.5], "energy_meV_per_formula_unit": [0.0, 2.8, 9.4, 14.8, 16.5, 12.1, 1.5, -8.6, -3.4, 5.9, 10.0, 11.0, 8.3, 3.0, 0.5], "largest_force_left_eV_per_A": 0.07}}, "top": {"r²SCAN+rVV10": {"a_b_c_A": [5.28, 5.087, 5.09], "volume_per_cation_site_A3": 34.18, "by_element": {"Si": {"coordination": 4.0, "bond_A": 1.714, "bader_charge_e": 3.28}, "Zr": {"coordination": 6.3, "bond_A": 2.132, "bader_charge_e": 2.69}, "Ce": {"coordination": 6.9, "bond_A": 2.27, "bader_charge_e": 2.41}, "O": {"coordination": 3.1, "bond_A": 2.109, "bader_charge_e": -1.35}}, "mean_anion_shifts_from_fluorite_A": {"tetragonal_along_a": 0.343, "polar_along_c": 0.153, "antipolar_along_c": 0.139}}, "gap_eV": {"r²SCAN+rVV10": 2.46, "HSE06": 4.05}}}, "across the cation planes": {"motion": "The threefold oxygens go on through a plane of cations, by the Pbcm structure. That moves charge the opposite way to the other two routes.", "barrier_meV_per_formula_unit": {"r²SCAN+rVV10": 138.0, "r²SCAN": 148.6, "PBEsol": 143.8, "LDA": 136.5, "HSE06": 169.0}, "polarisation_uC_per_cm2": {"r²SCAN+rVV10": 73.6, "r²SCAN": 75.4, "PBEsol": 73.0, "LDA": 72.6}, "steepest_slope_as_a_field_there_and_back_MV_per_cm": {"r²SCAN+rVV10": [14.7, 16.6], "r²SCAN": [16.2, 16.6], "PBEsol": [15.5, 15.8], "LDA": [16.8, 14.7]}, "reversed_state's_energy_meV_per_formula_unit": {"r²SCAN+rVV10": 0.5, "r²SCAN": -0.1, "PBEsol": 1.5, "LDA": 2.3}, "r²SCAN+rVV10": {"anions'_mean_travel_against_the_cations_A": 0.769, "effective_charge_of_an_anion_over_that_travel_e": -2.03, "images": {"charge_switched_uC_per_cm2": [0.0, 9.0, 21.7, 36.3, 54.7, 75.3, 95.2, 112.8, 127.0, 138.8, 147.1], "energy_meV_per_formula_unit": [0.0, 8.5, 45.7, 80.8, 119.4, 138.0, 120.1, 82.4, 36.6, 7.6, 0.5], "largest_force_left_eV_per_A": 0.04}}, "top": {"r²SCAN+rVV10": {"a_b_c_A": [5.311, 4.997, 5.021], "volume_per_cation_site_A3": 33.31, "by_element": {"Si": {"coordination": 3.9, "bond_A": 1.676, "bader_charge_e": 3.27}, "Zr": {"coordination": 6.1, "bond_A": 2.128, "bader_charge_e": 2.67}, "Ce": {"coordination": 6.5, "bond_A": 2.267, "bader_charge_e": 2.4}, "O": {"coordination": 2.9, "bond_A": 2.091, "bader_charge_e": -1.34}}, "mean_anion_shifts_from_fluorite_A": {"tetragonal_along_a": 0.373, "polar_along_c": 0.64, "antipolar_along_c": 0.639}}, "gap_eV": {"r²SCAN+rVV10": 2.29, "HSE06": 3.85}}}}, "easiest_uniform_route": {"r²SCAN+rVV10": "by the tetragonal structure", "r²SCAN": "by the tetragonal structure", "PBEsol": "by the tetragonal structure", "HSE06": "by the tetragonal structure"}, "lowest_free_path_found": {"search": "PET-MAD relaxed 14 paths, towards 3 reversed states. The one that was kept, by its r²SCAN+rVV10 top, began as the route by the tetragonal structure, taken as a moving front. It has 2 high summits in PET-MAD, of which r²SCAN+rVV10 refined 1.", "barrier_meV_per_formula_unit": {"r²SCAN+rVV10": 2.6, "r²SCAN": 1.3, "PBEsol": 5.2, "LDA": 7.1, "HSE06": 0.4}, "note": "Its rows of oxygen are in step at its top, as at a saddle of uniform reversal, though a single atom can lead the motion there. That top is lower than the bands above found.", "PET-MAD": {"deepest_well_on_the_way_under_both_polar_states_meV_per_formula_unit": 10}, "r²SCAN+rVV10": {"barrier_eV_per_cell": 0.08, "rows_of_oxygen_at_the_top": {"under a fifth of the way": 8, "on their way": 0, "over four fifths of the way": 0}}, "top": {"r²SCAN+rVV10": {"a_b_c_A": [5.295, 5.07, 5.086], "volume_per_cation_site_A3": 34.14, "by_element": {"Si": {"coordination": 4.0, "bond_A": 1.724, "bader_charge_e": 3.28}, "Zr": {"coordination": 6.5, "bond_A": 2.138, "bader_charge_e": 2.69}, "Ce": {"coordination": 6.7, "bond_A": 2.258, "bader_charge_e": 2.41}, "O": {"coordination": 3.2, "bond_A": 2.114, "bader_charge_e": -1.35}}, "mean_anion_shifts_from_fluorite_A": {"tetragonal_along_a": 0.37, "polar_along_c": 0.236, "antipolar_along_c": 0.233}}, "gap_eV": {"r²SCAN+rVV10": 2.4, "HSE06": 4.03}}}, "changes": {"from": "ZrO2, stress-free", "the barrier to uniform reversal by the tetragonal structure, in meV per formula unit": {"r²SCAN+rVV10": -34.0, "r²SCAN": -36.5, "PBEsol": -29.5, "HSE06": -36.4, "methods_agree_on_the_sign": "yes among these, but there is no value in LDA"}, "the barrier to uniform reversal with the layers changing roles, in meV per formula unit": "Not compared, as the two cases' bands pass by different structures halfway.", "the barrier to uniform reversal across the cation planes, in meV per formula unit": {"r²SCAN+rVV10": 8.9, "r²SCAN": 6.2, "PBEsol": 9.0, "LDA": 5.8, "HSE06": 5.2, "methods_agree_on_the_sign": "yes"}, "the barrier on the lowest free path found, in meV per formula unit": {"r²SCAN+rVV10": -39.6, "r²SCAN": -39.5, "PBEsol": -36.4, "LDA": -31.2, "HSE06": -40.5, "methods_agree_on_the_sign": "yes"}, "the polarisation that reverses by the tetragonal structure, in μC/cm²": {"r²SCAN+rVV10": -12.8, "r²SCAN": -12.7, "PBEsol": -11.5, "methods_agree_on_the_sign": "yes among these, but there is no value in LDA"}, "the polarisation that reverses across the cation planes, in μC/cm²": {"r²SCAN+rVV10": 7.1, "r²SCAN": 7.6, "PBEsol": 6.8, "LDA": 6.5, "methods_agree_on_the_sign": "yes"}}, "r²SCAN+rVV10_structure_at_the_top_by_the_tetragonal_structure": {"cell_A": [[10.577, 0.0, 0.0], [0.0, 10.163, 0.0], [0.0, 0.0, 10.185]], "fractional_positions": {"Si": "0.0053 0.9957 0.0153", "Zr": "0.0125 0.0088 0.5014; 0.9898 0.2361 0.2429; 0.9836 0.2414 0.7605; 0.0092 0.5050 0.0044; 0.0066 0.5049 0.5081; 0.9890 0.7447 0.2510; 0.9933 0.7529 0.7645; 0.2415 0.0105 0.2533; 0.2298 0.9991 0.7605; 0.2624 0.2440 0.0058; 0.2617 0.2402 0.5088; 0.2329 0.5049 0.7521; 0.2636 0.7404 0.0052; 0.2608 0.7481 0.5070; 0.5092 0.0050 0.0021; 0.5118 0.0104 0.5039; 0.4930 0.2446 0.2527; 0.4857 0.2482 0.7508; 0.5123 0.5065 0.0013; 0.5146 0.5097 0.5036; 0.4911 0.7462 0.2564; 0.4866 0.7439 0.7527; 0.7371 0.0023 0.2527; 0.7332 0.0097 0.7497; 0.7544 0.2476 0.9991; 0.7671 0.2447 0.4978; 0.7418 0.5038 0.2525; 0.7414 0.5112 0.7527; 0.7574 0.7504 0.0075; 0.7671 0.7463 0.5054", "Ce": "0.2437 0.5018 0.2629", "O": "0.1502 0.1489 0.1390; 0.1102 0.1414 0.3815; 0.1384 0.1430 0.6406; 0.0750 0.0982 0.9002; 0.0777 0.3951 0.1591; 0.1679 0.3984 0.4326; 0.0687 0.4033 0.6712; 0.1644 0.3793 0.9046; 0.1335 0.6485 0.1307; 0.1068 0.6431 0.3868; 0.1402 0.6445 0.6356; 0.1065 0.6259 0.8810; 0.0685 0.9158 0.1488; 0.1741 0.9034 0.4168; 0.0717 0.9035 0.6659; 0.1704 0.8731 0.9032; 0.3959 0.1082 0.1343; 0.3611 0.1163 0.3811; 0.3892 0.1126 0.6310; 0.3455 0.1094 0.8834; 0.3392 0.3484 0.1569; 0.4179 0.3600 0.4092; 0.3247 0.3512 0.6661; 0.4231 0.3505 0.9151; 0.3980 0.6162 0.1314; 0.3672 0.6227 0.3885; 0.3897 0.6116 0.6329; 0.3565 0.6064 0.8828; 0.3228 0.8513 0.1673; 0.4239 0.8581 0.4146; 0.3241 0.8526 0.6668; 0.4235 0.8496 0.9159; 0.6448 0.1355 0.1300; 0.6119 0.1393 0.3795; 0.6392 0.1447 0.6280; 0.5951 0.1398 0.8812; 0.5833 0.3963 0.1609; 0.6716 0.3990 0.4141; 0.5747 0.4050 0.6670; 0.6715 0.4041 0.9118; 0.6440 0.6365 0.1308; 0.6135 0.6402 0.3804; 0.6421 0.6419 0.6304; 0.6069 0.6426 0.8813; 0.5782 0.8962 0.1619; 0.6752 0.9018 0.4177; 0.5721 0.9019 0.6661; 0.6744 0.9045 0.9161; 0.9043 0.0967 0.1009; 0.8625 0.1119 0.3662; 0.8901 0.1153 0.6209; 0.8340 0.1391 0.8574; 0.8285 0.3406 0.1663; 0.9239 0.3514 0.4085; 0.8266 0.3572 0.6586; 0.9149 0.3611 0.9126; 0.8905 0.6067 0.1327; 0.8605 0.6132 0.3810; 0.8931 0.6190 0.6347; 0.8571 0.6292 0.8820; 0.8231 0.8417 0.1773; 0.9263 0.8527 0.4171; 0.8263 0.8527 0.6728; 0.9278 0.8779 0.9332"}}, "notes_on_the_results": {"doubts": ["In LDA, the reversed state of the route by the tetragonal structure relaxed to a structure nearer to the tetragonal phase. It ended 0.19 Å rms from the pure tetragonal phase, with 0 atoms over 0.7 Å from its sites, and 13% of the way to the polar phase.", "In r²SCAN+rVV10 the band by the tetragonal structure passes through a structure 19 meV per formula unit below both polar states. The barrier that is given counts from the start, and the climb out of that structure is larger.", "The free path reaches the same state as the route by the tetragonal structure over a lower top whose rows are also in step, so that band's barrier may be only an upper bound. The rest of the free path needn't be uniform, though.", "In PET-MAD the free path passes through a structure 10 meV per formula unit below both polar states. The barrier that is given counts from the start, and the climb out of that structure is larger.", "On the free path HSE06 has only a point at the r²SCAN+rVV10 top, and is much lower there. Its own top may lie elsewhere on that path and be higher."]}, "run_times": ["tighter r²SCAN+rVV10 relaxations of the phases in our DFT code, 12 runs (96 atoms): 63 to 103 s each on 8 vCPUs (AMD EPYC 9755).", "one route's r²SCAN+rVV10 relaxations and elastic bands in our DFT code, with starts and steps from PET-MAD, 3 runs (96 atoms): 1,210 to 2,503 s each on 8 vCPUs (AMD EPYC 9755).", "a search for paths with PET-MAD, and its r²SCAN+rVV10 saddles in our DFT code, 2 runs (96 atoms): 930 to 1,371 s each on 16 vCPUs (AMD EPYC 9755, Intel Xeon 6975P-C).", "r²SCAN+rVV10 single points in our DFT code, with a search for lower electronic states and Bader charges (96 atoms): 2,265 s on 8 vCPUs (AMD EPYC 9755).", "the phases, bands and saddle relaxed again in r²SCAN, in our DFT code, with steps from PET-MAD (96 atoms): 2,039 s on 8 vCPUs (AMD EPYC 9755).", "tighter r²SCAN relaxations of the phases in our DFT code (96 atoms): 279 s on 8 vCPUs (AMD EPYC 9755).", "r²SCAN single points in our DFT code, with a search for lower electronic states (96 atoms): 873 s on 8 vCPUs (AMD EPYC 9755).", "the phases, bands and saddle relaxed again in PBEsol, in our DFT code, with steps from PET-MAD (96 atoms): 1,549 s on 8 vCPUs (AMD EPYC 9755).", "tighter PBEsol relaxations of the phases in our DFT code (96 atoms): 162 s on 8 vCPUs (AMD EPYC 9755).", "PBEsol single points in our DFT code, with a search for lower electronic states (96 atoms): 428 s on 8 vCPUs (AMD EPYC 9755).", "the phases, bands and saddle relaxed again in LDA, in our DFT code, with steps from PET-MAD (96 atoms): 1,468 s on 8 vCPUs (AMD EPYC 9755).", "tighter LDA relaxations of the phases in our DFT code (96 atoms): 197 s on 8 vCPUs (AMD EPYC 9755).", "LDA single points in our DFT code, with a search for lower electronic states (96 atoms): 346 s on 8 vCPUs (AMD EPYC 9755).", "HSE06 single points in our DFT code, with a search for lower electronic states, 2 runs (96 atoms): 26 to 80 s each on one H100.", "r²SCAN+rVV10 single points in our DFT code, with a search for lower electronic states and Berry phases (96 atoms): 2,258 s on 8 vCPUs (AMD EPYC 9755).", "r²SCAN single points in our DFT code, with a search for lower electronic states and Berry phases (96 atoms): 2,302 s on 8 vCPUs (AMD EPYC 9755).", "PBEsol single points in our DFT code, with a search for lower electronic states and Berry phases (96 atoms): 1,434 s on 8 vCPUs (AMD EPYC 9755).", "LDA single points in our DFT code, with a search for lower electronic states and Berry phases (96 atoms): 728 s on 8 vCPUs (AMD EPYC 9755).", "r²SCAN+rVV10 single points in our DFT code, with a search for lower electronic states, 2 runs (96 atoms): 238 to 314 s each on 8 vCPUs (AMD EPYC 9755)."]}